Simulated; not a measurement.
{"formula": "KLiSO4", "space_group": "P6_3", "property": "infrared spectrum", "method": {"name": "r²SCAN, from the harmonic vibrations at Γ and the Born charges", "program": "dft", "known_error": "In our tests of r²SCAN on 200 measured infrared and Raman lines of 41 crystals, half of the frequencies were within 1.6% and nine in ten within 7%, soft ones worst, but no intensity was compared with a measurement."}, "notes": ["By symmetry, the optical modes are 7E2, seen in Raman spectra alone; 6A + 6E1, seen in both Raman and infrared spectra; and 7B, seen in neither.", "Only a few kinds of bond are examined in naming a mode's motion, so it may also stretch others.", "The lines are at their harmonic, transverse frequencies. Stability away from Γ wasn't calculated. Intensities are areas, averaged over directions and for a mole of the formula as it's written. A relative one has the largest as 100, and is null where symmetry forbids the line. Brackets give the direction of the field that is absorbed. Only the main shares of the kinetic energy are given.", "The remaining notes are on the crystal's structure and ground state.", "The gap in r²SCAN is typically 20 to 30% too narrow, by our tests."], "structure": {"cell": {"a": 5.11, "c": 8.71}, "sites": [["K", "2a", 0, 0, 0], ["Li", "2b", "1/3", "2/3", 0.1871], ["S", "2b", "1/3", "2/3", 0.7983], ["O", "2b", "1/3", "2/3", 0.9683], ["O", "6c", 0.0574, 0.3946, 0.7432]], "relaxed_in": "r²SCAN", "starting_structure": "a measured one from the Crystallography Open Database"}, "values": {"infrared_active_lines": 12, "strongest_line_cm-1": 1115, "its_intensity_km_per_mol": 1520, "total_intensity_km_per_mol": 3397, "highest_polar_longitudinal_frequency_cm-1": 1202, "lines": [{"frequency_cm-1": 60, "symmetry": "E2", "relative_intensity": null, "raman_active": true, "kinetic_energy": "O 78%, S 17%"}, {"frequency_cm-1": 61, "symmetry": "E1 (⊥ c)", "relative_intensity": 0, "raman_active": true, "kinetic_energy": "O 99%", "motion": "turns SO₄ groups"}, {"frequency_cm-1": 105, "symmetry": "E2", "relative_intensity": null, "raman_active": true, "kinetic_energy": "K 88%"}, {"frequency_cm-1": 128, "symmetry": "E1 (⊥ c)", "relative_intensity": 8, "raman_active": true, "kinetic_energy": "K 72%, O 19%"}, {"frequency_cm-1": 129, "symmetry": "E2", "relative_intensity": null, "raman_active": true, "kinetic_energy": "O 76%"}, {"frequency_cm-1": 131, "symmetry": "A (∥ c)", "relative_intensity": 4, "raman_active": true, "kinetic_energy": "K 72%, O 18%"}, {"frequency_cm-1": 145, "symmetry": "B", "relative_intensity": null, "raman_active": false, "kinetic_energy": "K 86%"}, {"frequency_cm-1": 169, "symmetry": "B", "relative_intensity": null, "raman_active": false, "kinetic_energy": "O 62%, S 27%", "motion": "shifts SO₄ groups"}, {"frequency_cm-1": 216, "symmetry": "A (∥ c)", "relative_intensity": 0, "raman_active": true, "kinetic_energy": "O 98%", "motion": "turns SO₄ groups"}, {"frequency_cm-1": 224, "symmetry": "B", "relative_intensity": null, "raman_active": false, "kinetic_energy": "O 91%", "motion": "turns SO₄ groups"}, {"frequency_cm-1": 402, "symmetry": "A (∥ c)", "relative_intensity": 18, "raman_active": true, "kinetic_energy": "Li 87%"}, {"frequency_cm-1": 409, "symmetry": "E2", "relative_intensity": null, "raman_active": true, "kinetic_energy": "Li 52%, O 47%"}, {"frequency_cm-1": 415, "symmetry": "E1 (⊥ c)", "relative_intensity": 19, "raman_active": true, "kinetic_energy": "Li 56%, O 44%"}, {"frequency_cm-1": 422, "symmetry": "B", "relative_intensity": null, "raman_active": false, "kinetic_energy": "Li 92%"}, {"frequency_cm-1": 471, "symmetry": "E2", "relative_intensity": null, "raman_active": true, "kinetic_energy": "O 61%, Li 37%", "motion": "bends SO₄ groups"}, {"frequency_cm-1": 473, "symmetry": "E1 (⊥ c)", "relative_intensity": 12, "raman_active": true, "kinetic_energy": "O 66%, Li 33%", "motion": "bends SO₄ groups"}, {"frequency_cm-1": 617, "symmetry": "A (∥ c)", "relative_intensity": 1, "raman_active": true, "kinetic_energy": "O 69%, S 26%", "motion": "bends SO₄ groups"}, {"frequency_cm-1": 627, "symmetry": "E1 (⊥ c)", "relative_intensity": 9, "raman_active": true, "kinetic_energy": "O 71%, S 23%", "motion": "bends SO₄ groups"}, {"frequency_cm-1": 628, "symmetry": "E2", "relative_intensity": null, "raman_active": true, "kinetic_energy": "O 72%, S 23%", "motion": "bends SO₄ groups"}, {"frequency_cm-1": 629, "symmetry": "B", "relative_intensity": null, "raman_active": false, "kinetic_energy": "O 74%, S 20%", "motion": "bends SO₄ groups"}, {"frequency_cm-1": 1008, "symmetry": "A (∥ c)", "relative_intensity": 0, "raman_active": true, "kinetic_energy": "O 99%", "motion": "stretches S–O symmetrically"}, {"frequency_cm-1": 1009, "symmetry": "B", "relative_intensity": null, "raman_active": false, "kinetic_energy": "O 99%", "motion": "stretches S–O symmetrically"}, {"frequency_cm-1": 1115, "symmetry": "E1 (⊥ c)", "relative_intensity": 100, "raman_active": true, "kinetic_energy": "O 56%, S 44%", "motion": "stretches S–O antisymmetrically"}, {"frequency_cm-1": 1116, "symmetry": "A (∥ c)", "relative_intensity": 52, "raman_active": true, "kinetic_energy": "O 57%, S 43%", "motion": "stretches S–O antisymmetrically"}, {"frequency_cm-1": 1116, "symmetry": "E2", "relative_intensity": null, "raman_active": true, "kinetic_energy": "O 56%, S 44%", "motion": "stretches S–O antisymmetrically"}, {"frequency_cm-1": 1199, "symmetry": "B", "relative_intensity": null, "raman_active": false, "kinetic_energy": "O 57%, S 43%", "motion": "stretches S–O antisymmetrically"}]}, "ground_state": {"method": "r²SCAN", "program": "dft", "energy_above_hull_meV_per_atom": 0, "magnetic_order": "none"}, "notes_on_the_results": {"notes": ["The Born charges, as means over directions and each element's atoms, are 1.19 for K, 1.10 for Li, 3.37 for S and −1.42 for O. A line's dipole needn't follow from the mean Born charges, since their principal values run from −2.36 to −0.95 for O."]}, "run_times": {"this_property": ["r²SCAN DFPT Γ-point phonons, permittivity and Born charges with their ground state (14 atoms, 75 k-points, further k-points of its own for the field's response): 23 s on 16 vCPUs (AMD EPYC)."]}}